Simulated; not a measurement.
{"formula": "CuFeO2", "space_group": "R-3m", "property": "the electronic and static permittivities, Born charges and optical vibrations at Γ", "method": {"name": "the dielectric response, starting from the crystal as relaxed in B3LYP", "program": "our DFT code", "as_run": ["Our DFT code calculated the response to a field and the vibrations at Γ by perturbation theory in B3LYP, for the relaxed crystal, in its magnetic order and averaged over that order's domains. The force constants come from a coarser k-mesh than usual, on which soft polar vibrations come out too soft."], "in_general": "Perturbation theory gives the electronic permittivity and, except in most magnets, the Born charges. Where it can't take the ground state's functional, another stands in. Harmonic vibrations give the ions' part. Against measurements, r²SCAN's electronic permittivity was typically 5% off (HSE06's 2%), at worst 31% high or 66% low, and the top frequency 3%. Across 120 crystals, r²SCAN's static permittivity was typically 4% off below 20, and 21% above. Our DFT code gives the electrons' response and force constants. A repeat uses VASP. Our own scripts take slopes where runs give only forces or Berry phases, impose symmetry and sum rules, find the modes, and apply Gonze and Lee's formulas."}, "notes": ["Our DFT code calculated the response to a field and the vibrations at Γ by perturbation theory in B3LYP, for the relaxed crystal, in its magnetic order and averaged over that order's domains. The force constants come from a coarser k-mesh than usual, on which soft polar vibrations come out too soft."], "caution": "Some of these results are doubtful; see the notes after them.", "values": {"electronic_permittivity": null, "static_permittivity": null, "refractive_index": null, "birefringence": null, "lowest_optical_vibration_at_Γ_in_cm⁻¹": null, "highest_vibration_at_Γ_without_the_longitudinal_shift_in_cm⁻¹": null, "highest_vibration_at_Γ_with_the_longitudinal_shift_in_cm⁻¹": null}, "structure": {"cell": {"a": 3.081, "c": 17.202}, "sites": [["Cu", "3a", 0, 0, 0], ["Fe", "3b", 0, 0, 0.5], ["O", "6c", 0, 0, 0.1076]], "relaxed_in": "B3LYP", "starting_structure": "a measured one from the Crystallography Open Database"}, "notes_on_the_results": {"notes": ["This tool's values are printed only as calculated, and are too unsure to count as results. The response to a field didn't converge with the k-points of our usual mesh, and a run on a finer one gave no result.", "Electronic permittivity ε∞, with the ions held: 6.94 in the plane of a and b and 5.90 along c, with a mean of 6.59. Well below the gap and above the vibrations, the mean gives a refractive index of 2.567, and the birefringence is 0.206, with the lower index for a field along c.", "Born charges in e, as means over directions: Cu +0.75 (principal values +0.47, +0.47 and +1.32), Fe +3.96 (principal values +2.75, +4.57 and +4.57), O −2.36 (principal values −2.52, −2.52 and −2.04).", "Static permittivity, with the ions free and the cell held: 24.7 in the plane of a and b and 8.51 along c, with a mean of 19.3. Of the 12.7 that the ions add to the mean, 9.12 comes from the vibration at 291 cm⁻¹ (kinetic energy 77% O and 18% Fe) and 2.69 from that at 122 cm⁻¹ (53% Cu and 45% Fe). The polar vibrations' mean frequency, weighted by what each adds and taken over inverse squares, is 208 cm⁻¹.", "Optical vibrations at Γ, without the longitudinal shift, in cm⁻¹: 122* (×2), 291* (×2), 321*, 331 (×2), 589*, 672. Those marked * are infrared-active. The lowest one's kinetic energy is 53% Cu and 45% Fe, and the highest one's 100% O. With the field that a long polar wave brings, the highest frequency in any direction is 677 cm⁻¹, and that vibration's kinetic energy is 79% O and 13% Cu."], "on_the_method": {"caveats": ["This tool's values are printed only as calculated, and are too unsure to count as results."]}}, "run_times": {"this_calculation": ["Our DFT code, B3LYP DFPT Γ-point phonons with their ground state (16 atoms, 30 k-points, spin-polarised): 43 min on 32 vCPUs (Intel Xeon).", "Our DFT code, B3LYP single point (16 atoms, 48 k-points, spin-polarised): 51 s on 16 vCPUs (Intel Xeon).", "Our DFT code, B3LYP DFPT permittivity and Born charges with their ground state (16 atoms, 48 k-points, spin-polarised): 23 min on 32 vCPUs (AMD EPYC).", "Our DFT code, B3LYP DFPT permittivity and Born charges with their ground state, unfinished (16 atoms, 189 k-points, spin-polarised): 10 h on 32 vCPUs (AMD EPYC).", "Together these used 355 vCPU-hours."]}}